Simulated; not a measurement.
{"formula": "KCuVCl5", "space_group": "C2/c", "property": "refractive index and optical absorption", "method": {"name": "r²SCAN+U by independent particles, moved to HSE06's gap, without excitons, local fields, phonons or spin–orbit coupling", "program": "dft", "known_error": "We have no test on magnets, and in our tests on 54 other crystals with direct gaps over 1.2 eV, it missed the refractive index measured below the gap by 3% on average."}, "notes": ["HSE06 can hold up moments and open a false gap in a compound that is really a metal, as many with one d electron or a mixed valence are.", "The onsets share the error of HSE06's gap. In our tests on 44 magnetic insulators of 3d metals, HSE06 missed the measured gap, mostly an edge of absorption, by 0.7 eV on average, and was usually too wide.", "The remaining notes are on the crystal's structure and ground state.", "r²SCAN binds monovalent Cu in halides too weakly against divalent Cu and the metal, by 0.3 to 0.5 eV for each Cu atom in our tests against measurement. So it makes the real CuCl, CuBr and CuI unstable, and halides with less Cu too stable.", "In our tests on five chlorides and bromides, the gap in r²SCAN with a U was up to 1.5 eV too narrow.", "r²SCAN+U can choose the wrong magnetic order, or give one to a crystal that really has none."], "caution": "Some of these results are doubtful; see the notes after them.", "structure": {"cell": {"a": 8.152, "b": 11.164, "c": 9.15, "beta": 111.08}, "sites": [["K", "4e", 0, 0.3473, 0.25], ["Cu", "4e", 0, 0.6853, 0.25], ["V", "4a", 0, 0, 0], ["Cl", "4e", 0, 0.0734, 0.25], ["Cl", "8f", 0.1028, 0.1952, 0.5985], ["Cl", "8f", 0.2004, 0.4317, 0.94]], "relaxed_in": "r²SCAN+U (U = 1 eV on V)", "starting_structure": "a calculated one from the Alexandria database"}, "values": {"refractive_index_at_long_wavelengths": 2.11, "electronic_permittivity": 4.49, "refractive_index_at_589_nm": 2.25, "refractive_index_at_589_nm_by_polarisation": {"along b": 2.0, "at 21° from a": 2.02, "at 42° from c": 2.73}, "birefringence_at_long_wavelengths": 0.353, "birefringence_at_589_nm": 0.733, "abbe_number": null, "onset_of_direct_absorption_at_1_per_μm_eV": 1.71, "onset_above_band_gap_eV": 0.02, "onset_of_direct_absorption_at_10_per_μm_eV": 1.84, "direct_absorption_at_589_nm_per_μm": 40, "efficiency_of_an_ideal_solar_cell_0.5_μm_thick_by_direct_absorption_percent": 26.4}, "ground_state": {"method": "r²SCAN+U", "program": "dft", "energy_above_hull_meV_per_atom": 16, "magnetic_order": "ferromagnetic"}, "notes_on_the_results": {"notes": ["Those differ slightly, which adds to the error of any difference between the runs, and can by itself fail a check.", "Every transition is moved up by 1.43 eV, which makes the least direct gap 1.70 eV, as in HSE06. That is also its band gap, to within 0.02 eV. The spectrum's run in the DFT code moved the transitions up by 1.21 eV, and our own script moved them from there to HSE06's direct gap, keeping their dipoles and finding the change in ε₁ by the Kramers–Kronig relation.", "The transition across r²SCAN+U's least direct gap, at Γ, is weak: its Kane energy 2|p|²/m is 0.04 eV, as a mean over polarisations. No transition at that point up to 3.0 eV higher has a mean Kane energy of 1 eV.", "Some polarisation reaches 1 per μm at 1.70 eV, and at 1.81 eV all of them do, a spread of 0.11 eV. The first polarisation lies nearly perpendicular to the ab plane and the last nearly perpendicular to the bc plane, 76° apart.", "Up to 9 eV, the mean ε₂, smoothed by 0.1 eV, has 5 peaks, of which the lowest in energy and the most prominent are 7.8 at 2.0 eV, 1.7 at 3.5 eV, 1.8 at 4.9 eV and 2.2 at 7.2 eV.", "Light of 589 nm lies above the direct gap, so the index there is the real part of a complex one, which we haven't tested and which can change fast with the wavelength. The mean index doesn't rise from 656 nm to 486, where it is 3.37 and 1.55, so it has no Abbe number.", "The mean indices, the absorption, its onsets and the efficiency are from n and k averaged over the three principal polarisations, whose permittivities are the eigenvalues of the complex tensor. The electronic permittivity is the mean of those eigenvalues in the static limit, and so needn't be the mean index squared. At 589 nm the three polarisations have indices of 2.00, 2.04 and 2.72, and coefficients 4πk/λ of 61, 26 and 32 per μm. The principal polarisations aren't all linear here, so their indices differ from those of linear ones, which give the birefringence. The onsets that are given for single polarisations are for linear ones, which needn't be these. Where the polarisations differ much, a real film or powder can be far from their mean, depending on its grains' size and orientation. Strong transitions at lower photon energies push at least one polarisation's ε₁ near or below zero there. Local fields and those transitions' lifetimes would move and weaken that resonance, so the values at this wavelength are only rough.", "Sunlight (AM1.5G) offers 22.8 mA/cm² above the band gap of 1.69 eV, of which a film 500 nm thick on a mirror, with no reflection at its front, absorbs 20.7. With only the radiative loss of a perfect absorber with that gap, a film's efficiency would be 26.4%. That is as uncertain as the absorption near the edge.", "The shift exceeds the gap that it corrects, so the strength of the absorption near the edge is uncertain. Where that absorption is strong, the index is uncertain too, even at long wavelengths. In a magnet one shift for all transitions is crude, and those within an ion's own shell, which colour many such crystals, are missing.", "The HSE06 gap to which the spectrum is moved is itself unsure. Another state of the electrons lies only 1.2 meV per atom above the one that is taken, and has a gap of about 1.5 eV, so the shift hangs on a very small difference in energy."]}, "run_times": {"this_property": ["HSE06 single point with band energies (16 atoms, 3×3×3 k-mesh, bands at 8 k-points, spin-polarised): 2.3 min on 16 vCPUs (Intel Xeon).", "PBEsol+U single point (16 atoms, 9 k-points, spin-polarised): 18 s on 4 vCPUs (Intel Xeon).", "PBEsol+U single point (16 atoms, 9 k-points, spin-polarised): 8 s on 16 vCPUs (Intel Xeon).", "PBEsol+U search for the lowest filling of the orbitals (16 atoms, 9 k-points, spin-polarised, light settings): 2.5 min on 4 vCPUs (Intel Xeon).", "HSE06 single point with band energies, 2 runs (16 atoms, 3×3×3 k-mesh, spin-polarised): 20 min (bands at 8 k-points) and 22 min (bands at 5 k-points) on 16 vCPUs (Intel Xeon).", "r²SCAN+U single point with independent-particle optics (16 atoms, 120 k-points, 60-point k-mesh for the optics, 160 bands, k·p interpolation between the k-points, spin-polarised): 74 s on 16 vCPUs (Intel Xeon).", "r²SCAN+U single point with independent-particle optics (16 atoms, 120 k-points, 1 k-point for the optics, 31 empty bands, spin-polarised): 1.7 min on 16 vCPUs (Intel Xeon).", "Together these used 13 vCPU-hours.", "Of these, the runs added for a hybrid functional (methods run: HSE06, PBEsol+U) used 12 vCPU-hours.", "Of these, the runs added for an absorption spectrum (methods run: r²SCAN+U) used 47 vCPU-minutes.", "A calculation may also rest on runs that weren't added for it."]}}